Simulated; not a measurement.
{"formula": "Be3N2", "space_group": "P6_3/mmc", "property": "relaxed structure and formation energy", "method": {"name": "r²SCAN", "program": "dft", "known_error": "On compounds other than oxides and halides in our tests, it missed measured formation enthalpies by 0.06 eV per atom and volumes by 1.6% on average. Its competing phases and elements may have used one too. Put on one zero, their energies agreed within 0.13 meV per atom in nine of ten, but about one magnetic run in fifty ended in another state."}, "notes": ["A learned potential took the relaxation's first steps, and DFT finished it. No distortion of lower symmetry was looked for, except any that an order of spins or orbitals brings, so the crystal may be unstable against one.", "The hull is built from a list of measured and predicted phases of these elements, in the same method. Most of those were relaxed by a learned potential and then loosely by DFT, which in a few left the potential's cell as it was.", "A label such as Be1 counts that element's sites, in the structure's order.", "The formation energy is relative to hcp Be and N₂ molecules.", "A real form can lie above another if it is made at high pressure or temperature. DFT can also misrank two forms, as r²SCAN puts rutile above anatase, and hcp Co above bcc.", "The gap in r²SCAN is typically 20 to 30% too narrow, by our tests."], "values": {"formation_energy_eV_per_atom": -1.188, "energy_above_hull_meV_per_atom": 31, "cohesive_energy_eV_per_atom": 5.38, "band_gap_eV": 4.01, "gap_is_direct": false, "least_direct_gap_eV": 5.45, "density_g_per_cm3": 2.7, "volume_Å3_per_atom": 6.78, "magnetic_order": "none", "dimensions_of_bonding": 3, "is_polar": false, "nearest_neighbours_Å": {"Be–N": 1.64}, "neighbours": {"Be1": "3 N at 1.64 Å [BeN₃ trigonal plane]", "Be2": "4 N (1 at 1.67 and 3 at 1.81 Å) [BeN₄ tetrahedron, angles 104 to 115°]", "N1": "6 Be at 1.81 Å", "N2": "5 Be (3 at 1.64 and 2 at 1.67 Å)"}, "shortest_distances_of_other_pairs_Å": {"Be–Be": 2.24}, "lowest_mixture_of_other_formulas": [{"formula": "Be", "share_of_atoms": 0.6}, {"formula": "N2", "space_group": "Pa-3", "share_of_atoms": 0.4, "formation_energy_eV_per_atom": -0.016, "structure_is_from": "the Materials Project"}], "energy_above_that_mixture_meV_per_atom": -1181}, "measured": ["Measured on Be3N2 (Ia-3): band gap 3.8 eV (film, ellipsometry).", "Measured: density 2.71 g/cm³ (β, hexagonal, theoretical density).", "Measured: formation enthalpy -571.1 kJ/mol (hexagonal, 298.15 K).", "Measured: formation enthalpy -136.5 kcal/mol, or -1.184 eV/atom (β, hexagonal, 298 K).", "Measured on Be3N2 (Ia-3): volume 6.75 Å³/atom (diffraction)."], "structure": {"cell": {"a": 2.836, "c": 9.727}, "sites": [["Be", "2b", 0, 0, 0.25], ["Be", "4f", "1/3", "2/3", 0.0782], ["N", "2a", 0, 0, 0], ["N", "2c", "1/3", "2/3", 0.25]], "relaxed_in": "r²SCAN", "before_relaxation": {"source": "a calculated one from the Materials Project", "space_group": "P6_3/mmc", "cell": {"a": 2.842, "c": 9.747}, "sites": [["Be", "2b", 0, 0, 0.25], ["Be", "4f", "1/3", "2/3", 0.0785], ["N", "2a", 0, 0, 0], ["N", "2c", "1/3", "2/3", 0.25]]}}, "notes_on_the_results": {"notes": ["Through its 3 N, Be1 shares corners with 12 Be (Be–N–Be 90 to 120°). Through its 4 N, Be2 shares edges with 3 Be, and corners with 13 Be (Be–N–Be 90 to 180°).", "The crystal lies 31 meV per atom above another structure of this formula, a measured one (COD 7222775) in space group Ia-3. That structure has a formation energy of −1.219 eV per atom and 6.7 Å³ per atom, and is listed with 40 atoms in its primitive cell. On its own mesh of k-points, that structure's gap is 4.0 eV in r²SCAN.", "The relaxed crystal is itself among the listed phases, one from the Materials Project, and the Materials Project or the COD lists a sample in its space group.", "No moments survive from a start with parallel spins.", "The band gap is indirect, from Γ to M. The least direct gap lies at M."]}, "run_times": {"relaxation_and_ground_state": ["r²SCAN single point, 2 runs (10 atoms): 4 s (676 k-points) and 5 s (192 k-points, spin-polarised) on 4 vCPUs (Intel Xeon).", "r²SCAN relaxation (10 atoms, 192 k-points, 6 steps): 3 s on 4 vCPUs (AMD EPYC 9R45).", "r²SCAN single point with band energies, 3 runs (10 atoms, 192 k-points): from 3 s (bands at 10 k-points) to 6 s (bands at 102 k-points) on 4 vCPUs, summing to 14 s.", "Together these used 1.7 vCPU-minutes."]}}